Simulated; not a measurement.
{"fragment": "H2", "formula": "H2", "covered_by": "Cl*, 6 in the cell, or 5.6 a nm²", "face": "Rh(211)", "about": "Part of a network of reactions for the thermal atomic layer deposition of Rh on itself. The slab was cut from the crystal at rev-vdW-DF2's lattice (a = 3.811 Å), and is 8.4 Å thick, with its lowest 50% of atoms held. It has (111) terraces three atoms wide, between (100) steps. In rev-vdW-DF2's tests of this slab with Cl, CO and an adatom, a finer k-mesh than the energies' moved an energy of adsorption by up to 0.02 eV (1.3%), a wider cell (where the site was the same) by 0.006 eV (0.4%), and more held layers by 0.03 eV (1.7%), where the percentages are of those energies' mean size. The clean slab has no moment in rev-vdW-DF2, but r²SCAN+rVV10 has a magnetic state that is 2 meV an atom lower, which isn't used.", "method": "Plane-wave PAW DFT in our DFT code. rev-vdW-DF2 made the structures and vibrations, from starts that learned potentials proposed, and r²SCAN+rVV10, optB88-vdW and RPBE are single points on those structures. optB88-vdW is close kin to rev-vdW-DF2, so their agreement shows little. RPBE has no dispersion, so it binds large fragments too weakly, to the slab and to each other. A star marks what is adsorbed. Energies are electronic, with no zero-point energy unless they say so. PET-MAD ran with D3 dispersion. The slab is Rh72, with its lowest 36 atoms held, in a cell of 1.07 nm² by 25 Å, with a dipole correction. Its k-mesh is 2×2 shifted for structures and 3×3 for energies, which are extrapolated from a Gaussian smearing of 0.2 eV. Each energy had a search for lower electronic states. rev-vdW-DF2's also tested for a magnet, and the other methods have spin only where it found one. In a bond or a structure the slab's atoms are marked (s) and the layer's (l), and z is from the slab's highest atom under the layer alone. Atoms count as bonded within 1.22 times the sum of their covalent radii plus 0.1 Å, and hollows of different stacking aren't told apart. Wavenumbers are with the slab held still, so by the reduced mass the stretch of a bond to one of its atoms is too low, by up to about half where that atom is much the lighter. The layer is held still too, so the stretch of a heavy atom's bond to one of its light atoms can be several times too low. The layer's copies are spectators, and whatever the equation names is added to them. Every structure has that same count, which stay whole on the slab but are arranged anew, and its energy is taken against the layer alone, as its own search arranged it, which needn't be the lowest way. What is added can squeeze the spectators into the rest of a small cell, which can cost more than on a wide face at this coverage. Only a metal atom that is added, bare or in a complex, may bond to spectators, and not if one of its ligands is their like. Any other bond to one counts as another species, and so as another step. Whether such a layer would form, or last at a process's temperature, isn't tested here.", "the_layer_alone_in_rev-vdW-DF2": {"copies_by_their_bonds": {"Cl to 3 Rh": 3, "Cl to 2 Rh": 3}}, "known_errors": ["Against 9 binding energies of H, O and small molecules on Ru, Rh and Ir, derived from measurements, the mean absolute error was 0.33 eV (29% of the mean size) in rev-vdW-DF2, 0.49 (43%) in r²SCAN+rVV10, 0.33 (29%) in optB88-vdW and 0.29 (25%) in RPBE. In rev-vdW-DF2, all of them were too strong. RPBE's error is mostly that of NH₃ and two alkanes, which it binds too weakly or not at all. In rev-vdW-DF2, 7 differences between them of over 0.2 eV (0.61 on average) were 25% off, and 100% had the right sign. So rev-vdW-DF2 missed our pass mark (0.2 eV and 25%, with differences under 50% off and 85% right in sign). Trends between faces are barely tested. No measured case had a halogen, a precursor or a large ligand, or was on Mo or a compound.", "That check is of clean faces. Among spectators only two values were checked, water's binding among O on Ru and CO's barrier to burning among O on Rh (with 0.44 of a layer, against the measured 0.5), and the mean absolute error was 0.18 eV (20% of the mean size) in rev-vdW-DF2, 0.33 (37%) in r²SCAN+rVV10, 0.18 (21%) in optB88-vdW and 0.27 (30%) in RPBE. These are too few for a pass.", "A lower arrangement may exist. A fragment that is no step's reactant has seldom had such a start.", "Of 161 random states and tops on covered faces, a search twice as long from another seed found one lower by over 0.1 eV for 29 (18%), by 1.12 eV at most, and only a higher one for 25. It found one for 1 of the 2 that had none.", "In 14 random cases with no spin in the narrower cells, VASP's r²SCAN+rVV10 gave the saddles' heights over their two ends within 0.008 eV of this program's on average (1.0% of their mean size), and 0.04 eV at worst."], "search": "The learned potential PET-MAD relaxed 56 starts, and then 32 changes to the lowest. The starts brought the free molecule down onto the layer or into a hole in it, or took its poses from the clean face, so a lower form may lie behind a barrier. Some were set aside, as it left the surface (7 starts); it broke up (1 start). Another learned potential relaxed the lowest again. DFT relaxed 5 of the proposed structures.", "reaction": "H2(g) → H2*", "its_energy_eV": {"covered": {"rev-vdW-DF2": -0.28, "r²SCAN+rVV10": -0.44, "optB88-vdW": -0.22, "RPBE": -0.01, "range": "0.43 eV, 181% of their mean size (0.22 eV without RPBE)", "signs": "too near zero to tell"}, "clean": {"rev-vdW-DF2": -0.59, "r²SCAN+rVV10": -0.75, "optB88-vdW": -0.52, "RPBE": -0.38}}, "rise_from_the_clean_face_eV": {"rev-vdW-DF2": 0.31, "r²SCAN+rVV10": 0.31, "optB88-vdW": 0.3, "RPBE": 0.37, "range": "0.07 eV, 22% of their mean size (0.01 eV without RPBE)", "signs": "agree"}, "entrance": "PET-MAD pressed the molecule through the layer onto the slab and lifted it off in several ways, and DFT relaxed only the highest point of the lowest one or two, with the height of its centre held and springs that keep its bonds from stretching far, which can raise it. A point whose layer then moved by over 0.8 Å is passed over, so the easiest way in may be lower. It lay 4.0 Å from the slab, and at 0.05 eV against the free molecule in rev-vdW-DF2. So no clear barrier over the gas was seen, but the potential may hide one further in. The layer moved by up to 0.3 Å in that relaxation, so a point further in may lie higher.", "in_rev-vdW-DF2": {"bonded": "H to 1 Rh (×2)", "bonded_on_the_clean_face": "H to 1 Rh (×2)", "bonds_to_the_slab_Å": {"H1–Rh(s)": [1.72], "H2–Rh(s)": [1.72]}, "own_bonds_Å": {"H1–H2": 0.89}, "bader_charge_e": 0.05, "bader_charges_e": {"H1": 0.02, "H2": 0.04}, "work_function_eV": {"the_layer_alone": 5.68, "with_it": 5.64}, "wavenumbers_cm-1": "109 317 350 839 1623 2626", "to_the_nearest_spectators_Å": ["H1–Cl(l) 3.17", "H1–Cl(l) 3.31", "H2–Cl(l) 3.65"], "structure_Å": "H1 0.00 0.00 1.02; H2 -0.36 -0.74 0.71; Rh(s) 0.21 0.09 -0.69; Cl(l) 1.99 2.34 1.80; Cl(l) 2.94 -1.44 1.52; Cl(l) 0.09 -4.23 1.70"}, "doubts": ["Some of these results are doubtful; see the notes after them."], "notes_on_the_results": {"doubts": ["On PET-MAD 13 of 40 starts of H2* on the clean face broke up, so it may split as it lands. Its state is only the lowest that stayed whole."]}, "run_times": ["a search for a fragment's layers with the learned potential PET-MAD (90 atoms): 3,252 s on 16 vCPUs (AMD EPYC).", "anneals by molecular dynamics, and relaxations with a learned potential, and not DFT (78 atoms): 102 s on one shared H100.", "relaxations with a learned potential, and not DFT, 2 runs (78 to 80 atoms): 1 s each on one shared H100.", "rev-vdW-DF2 relaxation of a slab in our DFT code, 9 runs (78 to 80 atoms): 80 to 152 s each on 16 vCPUs (AMD EPYC).", "rev-vdW-DF2 single point on a slab in our DFT code, with a search for lower electronic states, 4 runs (78 to 80 atoms): 26 to 867 s each on 16 vCPUs (AMD EPYC, Intel Xeon).", "a search for a fragment's poses with the learned potential PET-MAD (74 atoms): 279 s on 16 vCPUs (AMD EPYC).", "a search for a fragment's poses among spectators with the learned potential PET-MAD (80 atoms): 516 s on 16 vCPUs (AMD EPYC).", "r²SCAN+rVV10 single point on a slab in our DFT code, with a search for lower electronic states, 3 runs (78 to 80 atoms): 166 to 249 s each on 16 vCPUs (AMD EPYC, Intel Xeon).", "optB88-vdW single point on a slab in our DFT code, with a search for lower electronic states, 3 runs (78 to 80 atoms): 41 to 78 s each on 16 vCPUs (AMD EPYC).", "RPBE single point on a slab in our DFT code, with a search for lower electronic states, 3 runs (78 to 80 atoms): 35 to 95 s each on 16 vCPUs (AMD EPYC, Intel Xeon).", "rev-vdW-DF2 force constants of an adsorbate by finite differences in our DFT code (80 atoms): 267 s on 16 vCPUs (Intel Xeon).", "rev-vdW-DF2 relaxation with a molecule's height held in our DFT code, with the learned potential PET-MAD choosing the steps, 2 runs (80 atoms): 139 to 160 s each on 16 vCPUs (AMD EPYC, Intel Xeon)."]}